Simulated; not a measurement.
{"formula": "SrLaZn2", "space_group": "P4/mmm", "property": "a calculation that gave no result", "of": {"calculation": "magnetocrystalline anisotropy", "settings": {"functional": "r2SCAN", "self-consistent": false}}, "method": {"name": "magnetocrystalline anisotropy, for the crystal as relaxed in r²SCAN", "program": "dft"}, "caution": "The crystal's structure or ground state is in some doubt; see the notes after the results.", "structure": {"cell": {"a": 3.836, "c": 7.584}, "sites": [["Sr", "1a", 0, 0, 0], ["La", "1b", 0, 0, 0.5], ["Zn", "2h", 0.5, 0.5, 0.2738]], "relaxed_in": "r²SCAN", "starting_structure": "a calculated one from the Alexandria database"}, "ground_state": {"method": "r²SCAN", "program": "dft", "energy_above_hull_meV_per_atom": 45, "magnetic_order": "ferromagnetic", "kind_of_order_is_decided_in_this_method": false}, "notes_on_the_results": {"notes": ["The anisotropy is not settled, since the spins' response to spin–orbit coupling could not be solved.", "The remaining notes are on the crystal's structure and ground state.", "The magnetic order is undecided, since a rougher run with opposed spins, which are slight within the atomic spheres, ended near or below parallel spins and wasn't followed up. DFT often gives a metal weak moments that the real one lacks, so this one's may not be real."]}, "run_times": {"this_calculation": ["r²SCAN single point with force-theorem magnetic anisotropy, stopped by an error (4 atoms, 432 k-points, spin-polarised): 18 s on 16 vCPUs (AMD EPYC)."]}}